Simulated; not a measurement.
{"material": "amorphous Hf₇₆Ta₁₇Zr₇ oxide", "family": "amorphous high-κ oxides", "design": {"base": "Hf", "second": "Zr", "second_percent": 7, "third": "Ta", "third_percent": 17, "fourth": null, "fourth_percent": 0, "nitrogen": 0}, "nominal_atomic_percent": {"Hf": 24.64, "O": 67.59, "Ta": 5.51, "Zr": 2.27}, "method": "One cell of this glass, which learned potentials quenched from the melt and DFT then relaxed. One cell's values scatter about the glass's. Springs kept the hot anions from pairing. So fast a quench leaves more disorder than a real glass has, and the composition may really crystallise or unmix. VASP then calculated the cells in r²SCAN+rVV10 at one k-point, without spin. A cell counts as relaxed if no force is over 0.15 eV/Å. A learned potential proposes how the ions follow a strain or a field, and directions in which it slides are pinned. That can leave one cell's modulus a fifth too high. The moduli are Voigt's averages, an upper bound. Neighbours are counted within 1.32 times the cation's usual distance to its three nearest anions, and their means are over the cations. The mean bond length averages each kind of bond's median. The formation energy is from the elements' crystals and molecules, whose runs had their own cutoff and k-meshes, with no correction. The electrons' responses are plain r²SCAN's. The spectrum is of independent electrons on a finer mesh, with the empty bands raised by HSE06's shift. Tauc's line is fitted where α is 30,000 to 200,000 per cm, and no gap is given where it ends well below the cells' lowest transitions. The index is at 633 nm, from ε∞ in a finite field, with that spectrum's dispersion.", "check_against_measurements": {"summary": "Against measurements on dense films and bulk glasses of oxides and oxynitrides, this method's mean error, and its root-mean-square error in a change, were: density 1% low and 5% (45 cases); Young's modulus 18% low and 21% (29 cases); index 1% high and 3% (34 cases); dielectric constant κ 3% low and 37% (76 cases); Tauc gap 13% low and 23% (31 cases, and 1 with no value). Over amorphous materials of all sorts, they were 1% high and 2% for 50 bond lengths, and 1% high and 13% for 53 coordination numbers. No formation energy or thermal conductivity was compared.", "properties": {"density": {"bar": "met", "least_change_taken_as_resolved": "12%"}, "Young's modulus": {"bar": "missed, with an error in a change of 21% (23% among films), against a bar of 11% and 64% for predicting no change", "least_change_taken_as_resolved": "26%"}, "refractive index": {"bar": "missed, with an error in a change of 4.1% among films, against a bar of 3.5% and 19% for predicting no change", "least_change_taken_as_resolved": "7%"}, "dielectric constant κ": {"bar": "missed, with an error in a change of 37% (45% among films), against a bar of 15% and 90% for predicting no change", "least_change_taken_as_resolved": "57%"}, "Tauc gap": {"bar": "missed, with an error in a change of 23%, against a bar of 9% and 39% for predicting no change", "least_change_taken_as_resolved": "26%"}, "mean bond length": {"bar": "missed, with an error in a change of 2.7% among films, against a bar of 2% and 22% for predicting no change", "least_change_taken_as_resolved": "4%"}, "mean coordination number": {"bar": "missed, with an error in a change of 13% (15% among films), against a bar of 10% and 69% for predicting no change", "least_change_taken_as_resolved": "17%"}}}, "atoms_in_the_cell": {"Hf": 25, "O": 69, "Ta": 6, "Zr": 2}, "density_g_per_cm3": 9.403, "mean_coordination": 6.576, "mean_bond_length_angstrom": 2.093, "formation_energy_ev_per_atom": -3.607, "failures": ["It gave no elastic constants. They came out unstable, which this method's noise can cause."], "structure_from_the_learned_potential": {"cubic_cell_side_angstrom": 10.723, "positions_angstrom": {"Hf": [[9.435, 3.507, 2.191], [5.626, 8.351, 3.523], [7.63, 1.325, 9.307], [10.646, 7.224, 10.181], [7.644, 4.424, 9.996], [1.843, 1.62, 1.429], [5.073, 6.54, 0.816], [7.458, 9.259, 0.255], [4.463, 1.768, 3.955], [6.474, 9.716, 6.91], [2.888, 9.507, 4.628], [8.777, 8.355, 4.631], [2.742, 8.8, 0.801], [7.319, 0.519, 3.289], [9.307, 4.443, 6.328], [7.039, 5.083, 3.837], [0.175, 8.401, 6.983], [7.972, 7.273, 8.318], [3.863, 5.129, 4.012], [1.207, 2.214, 4.824], [5.226, 3.087, 1.154], [0.212, 6.021, 3.875], [4.427, 0.429, 9.917], [6.455, 2.457, 6.637], [0.462, 3.457, 9.723]], "O": [[5.79, 1.157, 8.242], [5.542, 6.301, 2.762], [7.83, 0.81, 6.973], [3.773, 4.801, 1.687], [8.918, 6.105, 9.833], [0.357, 10.334, 7.785], [1.963, 2.799, 6.709], [7.008, 9.53, 4.868], [5.08, 3.906, 7.607], [1.417, 8.843, 9.719], [7.788, 3.212, 8.298], [0.873, 5.467, 10.278], [6.605, 7.5, 10.61], [9.229, 4.782, 4.158], [7.397, 4.045, 5.733], [7.351, 9.258, 8.656], [1.711, 9.123, 3.018], [5.401, 3.758, 3.459], [4.462, 8.372, 1.761], [4.548, 9.523, 7.093], [1.078, 1.564, 10.191], [3.171, 5.4, 6.126], [7.008, 9.44, 2.2], [9.165, 9.447, 6.353], [5.904, 1.464, 2.294], [4.67, 10.273, 3.928], [4.108, 6.741, 8.181], [2.473, 4.037, 8.686], [0.331, 0.42, 5.339], [5.829, 4.819, 0.08], [2.15, 6.027, 3.206], [1.025, 7.522, 1.235], [2.074, 8.974, 6.437], [9.78, 8.278, 8.71], [7.018, 2.594, 10.722], [9.79, 1.513, 8.588], [10.618, 4.332, 7.965], [7.34, 7.09, 4.159], [0.163, 5.039, 2.095], [8.816, 0.085, 10.434], [1.302, 6.825, 7.846], [3.109, 0.823, 8.379], [6.284, 0.08, 10.529], [9.945, 2.509, 5.949], [0.569, 2.364, 2.884], [9.731, 7.403, 2.985], [6.463, 1.508, 4.837], [6.45, 7.572, 6.903], [8.656, 1.824, 2.803], [4.258, 2.417, 10.219], [9.062, 6.499, 6.764], [4.014, 9.106, 9.846], [2.925, 3.411, 4.3], [9.374, 9.894, 3.396], [3.991, 7.826, 4.525], [0.052, 7.692, 5.122], [1.731, 3.548, 0.698], [5.466, 5.591, 5.269], [4.442, 2.049, 6.126], [7.72, 4.504, 2.0], [2.606, 0.851, 4.348], [3.132, 6.737, 0.214], [0.58, 4.875, 5.578], [9.523, 8.577, 0.629], [3.586, 2.196, 2.125], [3.1, 0.08, 0.739], [0.548, 10.51, 1.18], [6.807, 5.592, 8.409], [9.522, 3.504, 0.111]], "Ta": [[3.529, 2.52, 7.774], [1.98, 5.414, 1.244], [9.821, 0.697, 6.745], [10.617, 9.029, 2.247], [5.343, 5.81, 7.148], [1.699, 5.05, 7.218]], "Zr": [[3.172, 8.494, 8.141], [10.72, 10.622, 9.797]]}}, "structure_relaxed_by_dft": {"cubic_cell_side_angstrom": 10.647, "positions_angstrom": {"Hf": [[9.354, 3.474, 2.15], [5.554, 8.29, 3.512], [7.607, 1.265, 9.195], [10.593, 7.134, 10.078], [7.622, 4.391, 9.852], [1.854, 1.583, 1.596], [5.03, 6.529, 0.744], [7.43, 9.219, 0.276], [4.425, 1.767, 3.872], [6.376, 9.748, 6.855], [2.82, 9.481, 4.621], [8.68, 8.249, 4.652], [2.683, 8.743, 0.851], [7.285, 0.488, 3.288], [9.214, 4.399, 6.339], [6.982, 5.045, 3.791], [0.145, 8.275, 6.938], [7.862, 7.304, 8.318], [3.829, 5.134, 3.96], [1.209, 2.266, 4.805], [5.278, 3.126, 1.129], [0.174, 5.94, 3.844], [4.382, 0.417, 9.923], [6.402, 2.45, 6.562], [0.491, 3.36, 9.68]], "O": [[5.761, 1.072, 8.123], [5.523, 6.271, 2.692], [7.823, 0.846, 6.894], [3.789, 4.814, 1.641], [8.865, 6.059, 9.755], [0.387, 10.206, 7.774], [1.951, 2.804, 6.72], [6.945, 9.472, 4.849], [5.05, 3.87, 7.541], [1.419, 8.782, 9.701], [7.801, 3.184, 8.152], [0.867, 5.373, 10.192], [6.596, 7.48, 10.384], [9.129, 4.718, 4.111], [7.315, 4.048, 5.681], [7.318, 9.335, 8.586], [1.709, 8.96, 3.014], [5.353, 3.739, 3.43], [4.453, 8.324, 1.727], [4.454, 9.456, 6.98], [1.109, 1.5, 10.235], [3.133, 5.397, 6.078], [6.942, 9.348, 2.2], [9.142, 9.423, 6.294], [5.892, 1.457, 2.263], [4.61, 10.22, 3.954], [4.083, 6.696, 8.148], [2.483, 3.999, 8.679], [0.539, 0.414, 5.389], [5.812, 4.833, 10.643], [2.105, 5.948, 3.176], [0.984, 7.412, 1.238], [2.029, 8.834, 6.389], [9.674, 8.262, 8.682], [6.972, 2.575, 10.559], [9.784, 1.499, 8.549], [10.532, 4.288, 7.936], [7.225, 7.035, 4.169], [0.098, 5.037, 2.038], [8.772, 0.126, 10.431], [1.242, 6.75, 7.888], [3.075, 0.75, 8.352], [6.251, 0.101, 10.478], [9.892, 2.483, 5.878], [0.494, 2.473, 2.92], [9.561, 7.307, 2.973], [6.409, 1.493, 4.8], [6.383, 7.583, 6.883], [8.614, 1.775, 2.777], [4.269, 2.435, 10.038], [9.019, 6.534, 6.697], [4.005, 9.038, 9.807], [2.912, 3.388, 4.277], [9.297, 9.814, 3.424], [3.871, 7.763, 4.441], [0.059, 7.629, 5.044], [1.709, 3.489, 0.764], [5.413, 5.592, 5.205], [4.365, 1.993, 6.083], [7.57, 4.386, 1.951], [2.471, 0.881, 3.887], [3.082, 6.712, 0.187], [0.563, 4.794, 5.543], [9.462, 8.518, 0.626], [3.634, 2.278, 2.028], [3.119, 0.077, 0.836], [0.591, 10.377, 1.238], [6.814, 5.539, 8.265], [9.447, 3.459, 0.085]], "Ta": [[3.544, 2.466, 7.803], [1.953, 5.363, 1.224], [9.828, 0.679, 6.713], [10.517, 8.904, 2.275], [5.306, 5.788, 7.082], [1.693, 4.974, 7.198]], "Zr": [[3.128, 8.45, 8.112], [0.024, 10.51, 9.785]]}}, "run_times": ["melt and quench on the learned potential PET-MAD-S 1.6 (with VASP's single points, to correct its pressure), 6 runs (98 to 102 atoms): 3,714 to 7,162 s each on 4 vCPUs (AMD EPYC, Intel Xeon).", "r²SCAN+rVV10 relaxation in VASP, 6 runs (98 to 102 atoms): 309 to 627 s each on 16 vCPUs (AMD EPYC, Intel Xeon).", "r²SCAN response to a field in VASP, 4 runs (98 to 102 atoms): 1,405 to 1,991 s each on 16 vCPUs (AMD EPYC).", "r²SCAN+rVV10 force constants in VASP, 4 runs (98 to 102 atoms): 580 to 1,027 s each on 16 vCPUs (AMD EPYC).", "r²SCAN+rVV10 elastic constants in VASP, with no result, 2 runs: 1,242 to 1,286 s each on 16 vCPUs (AMD EPYC).", "HSE06 levels in VASP, 4 runs (98 to 102 atoms): 283 to 346 s each on 16 vCPUs (AMD EPYC, Intel Xeon).", "r²SCAN optical spectrum in VASP, 4 runs (98 to 102 atoms): 587 to 921 s each on 16 vCPUs (AMD EPYC).", "r²SCAN+rVV10 elastic constants in VASP, 4 runs (98 to 102 atoms): 834 to 1,784 s each on 16 vCPUs (AMD EPYC)."]}